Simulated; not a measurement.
{"formula": "C6H8CdN10O2", "space_group": "Fdd2", "property": "electric field gradients and quadrupole couplings", "method": {"name": "r²SCAN+rVV10", "program": "dft", "known_error": "In our tests on 74 crystals, 83 quadrupole couplings of various elements lay typically 10% from the measured ones, and within 25% four times in five, though small ones can be far off."}, "notes": ["The gradients are for atoms at rest. Vzz is the tensor's principal value of largest size. A coupling is the size of eQVzz/h, for the isotope's tabulated quadrupole moment Q (Stone, IAEA, INDC(NDS)-0833, 2021). A site's number counts its element's sites in the structure's order.", "Our tests had no ²H, and no ¹⁴N in a molecule. Where water or a CH₃, NH₃ or NH₄ group turns, a measured coupling is an average, and can be far smaller.", "The remaining notes are on the crystal's structure and ground state.", "The gap in r²SCAN+rVV10 is typically 20 to 30% too narrow, by our tests."], "caution": "Some of these results are doubtful; see the notes after them.", "values": {"sites": {"Cd": {"Vzz_1e21_V_per_m2": -9.79, "asymmetry": 0.76}, "C1": {"Vzz_1e21_V_per_m2": 3.85, "asymmetry": 0.74}, "C2": {"Vzz_1e21_V_per_m2": -0.83, "asymmetry": 0.99}, "C3": {"Vzz_1e21_V_per_m2": 1.2, "asymmetry": 0.69}, "O": {"Vzz_1e21_V_per_m2": -14.8, "asymmetry": 0.29, "isotope": "17O", "quadrupole_coupling_size_MHz": 9.16, "highest_NQR_line_MHz": 2.7}, "N1": {"Vzz_1e21_V_per_m2": -9.25, "asymmetry": 0.47, "Vzz_axis": "at 51° to its shortest bond (to N)", "isotope": "14N", "quadrupole_coupling_size_MHz": 4.57, "highest_NQR_line_MHz": 3.97}, "N2": {"Vzz_1e21_V_per_m2": -6.65, "asymmetry": 0.7, "Vzz_axis": "at 88° to the line to its nearest atom, an H", "isotope": "14N", "quadrupole_coupling_size_MHz": 3.29, "highest_NQR_line_MHz": 3.04}, "N3": {"Vzz_1e21_V_per_m2": -8.13, "asymmetry": 0.73, "Vzz_axis": "at 50° to its shortest bond (to N)", "isotope": "14N", "quadrupole_coupling_size_MHz": 4.02, "highest_NQR_line_MHz": 3.75}, "N4": {"Vzz_1e21_V_per_m2": 6.23, "asymmetry": 0.81, "Vzz_axis": "at 48° to its shortest bond (to C)", "isotope": "14N", "quadrupole_coupling_size_MHz": 3.08, "highest_NQR_line_MHz": 2.93}, "N5": {"Vzz_1e21_V_per_m2": 6.26, "asymmetry": 0.7, "Vzz_axis": "at 49° to its shortest bond (to C)", "isotope": "14N", "quadrupole_coupling_size_MHz": 3.09, "highest_NQR_line_MHz": 2.86}, "H1": {"Vzz_1e21_V_per_m2": 2.42, "asymmetry": 0.26, "isotope": "2H", "quadrupole_coupling_size_MHz": 0.167, "highest_NQR_line_MHz": 0.136}, "H2": {"Vzz_1e21_V_per_m2": 2.82, "asymmetry": 0.05, "isotope": "2H", "quadrupole_coupling_size_MHz": 0.195, "highest_NQR_line_MHz": 0.149}, "H3": {"Vzz_1e21_V_per_m2": 2.73, "asymmetry": 0.04, "isotope": "2H", "quadrupole_coupling_size_MHz": 0.188, "highest_NQR_line_MHz": 0.143}, "H4": {"Vzz_1e21_V_per_m2": 2.72, "asymmetry": 0.04, "isotope": "2H", "quadrupole_coupling_size_MHz": 0.188, "highest_NQR_line_MHz": 0.143}}}, "structure": {"cell": {"a": 16.035, "b": 19.308, "c": 7.395}, "sites": [["Cd", "8a", 0, 0, 0.0002], ["C", "16b", 0.0366, 0.1427, 0.7757], ["C", "16b", 0.1039, 0.3611, 0.4036], ["C", "16b", 0.1019, 0.1931, 0.7161], ["O", "16b", 0.0487, 0.0796, 0.7772], ["N", "16b", 0.0226, 0.1285, 0.2523], ["N", "16b", 0.0359, 0.3275, 0.3334], ["N", "16b", 0.0642, 0.1854, 0.2701], ["N", "16b", 0.0724, 0.0799, 0.1791], ["N", "16b", 0.1074, 0.4267, 0.4586], ["H", "16b", 0.0418, 0.2743, 0.318], ["H", "16b", 0.0749, 0.2402, 0.6603], ["H", "16b", 0.1111, 0.4583, 0.0842], ["H", "16b", 0.1435, 0.1682, 0.62]], "relaxed_in": "r²SCAN+rVV10", "starting_structure": "a measured one from the Crystallography Open Database"}, "ground_state": {"method": "r²SCAN+rVV10", "program": "dft", "energy_above_hull_meV_per_atom": 204, "magnetic_order": "none"}, "notes_on_the_results": {"notes": ["By Löwdin's projections, N1's p orbital along the axis of Vzz holds 1.48 electrons, and the two across it 1.05 each on average; N2's p orbital along the axis of Vzz holds 1.58 electrons, and the two across it 1.25 each on average; N3's p orbital along the axis of Vzz holds 1.45 electrons, and the two across it 1.09 each on average. These counts move charge from anions to cations, so they compare only between sites with like neighbours, and to about 0.03 electron. In our tests such counts followed large changes of a gradient, but not always those of about 10%.", "Where the asymmetry is near 1, Vzz's sign and axis say little.", "The remaining notes are on the crystal's structure and ground state.", "Its volume ends 8% smaller and its cell's c ends 10% shorter than in the measured structure from which it began."]}, "run_times": {"this_property": ["r²SCAN+rVV10 single point with electric field gradients (54 atoms, 81 k-points): 31 s on 16 vCPUs (AMD EPYC).", "r²SCAN+rVV10 single point (54 atoms, 81 k-points): 49 s on 16 vCPUs (AMD EPYC).", "Together these used 21 vCPU-minutes."]}}